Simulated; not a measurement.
{"formula": "CaCu3Rh4O12", "space_group": "Im-3", "property": "vacancy", "of": {"defect": "Cu vacancy", "charge": 0}, "method": {"name": "r²SCAN supercell, relaxed in a fixed cell", "program": "dft", "known_error": "In 25 pure metals the vacancy's energy was 0.3 eV from the measured one on average and up to 1.1 eV off; no alloy or metallic compound was checked, and of magnetic compounds only two oxides, whose O vacancies were 0.3 and 0.9 eV too high."}, "notes": ["It is in a ferromagnetic supercell of 80 atoms that repeats every 10.4 Å.", "In the compound the chemical potential of Cu is at most its element's, and wherever it is lower, the vacancy costs less by as much.", "The remaining notes are on the crystal's structure and ground state.", "The measured crystal that matches it was made under high pressure, and may be only metastable at normal pressure.", "r²SCAN binds monovalent Cu in oxides too weakly against divalent Cu and the metal, by about 0.1 eV for each Cu atom in our test against measurement. So it makes Cu₂O unstable against CuO and Cu, though the real one is stable.", "Without a U, r²SCAN can turn an insulating oxide or halide with moments into a metal.", "r²SCAN can give a metal moments that are too large, or that the real one lacks, and can choose the wrong order."], "caution": "Some of these results are doubtful; see the notes after them.", "structure": {"cell": {"a": 7.387}, "sites": [["Ca", "2a", 0, 0, 0], ["Cu", "6b", 0, 0.5, 0.5], ["Rh", "8c", 0.25, 0.25, 0.25], ["O", "24g", 0, 0.1672, 0.3108]], "relaxed_in": "r²SCAN", "starting_structure": "a measured one from the Crystallography Open Database"}, "values": {"formation_energy_with_its_atom_put_in_its_element_eV": 2.81, "the_same_with_no_atom_moved_eV": 3.39, "element_as": "fcc Cu (space group Fm-3m)", "change_of_net_moment_muB": 3.1}, "ground_state": {"method": "r²SCAN", "program": "dft", "energy_above_hull_meV_per_atom": 9, "magnetic_order": "ferromagnetic"}, "notes_on_the_results": {"notes": ["Another defect let the crystal relax to a form that is 3 meV per atom lower, so the crystal may be unstable, though in a metal so small a gain may come from the sampling of k-points.", "Relaxing moves the nearest atoms: 4 O by 0.07 Å outwards.", "A learned potential (PET-OMat) gave DFT its first guess, and found no other low minimum by pushing the atoms around this vacancy.", "The remaining notes are on the crystal's structure and ground state.", "The Rh ions lie on a symmetry axis and, by a rough count from the net moment, may have their d level partly filled. Uniform strains that split it led to no clearly lower state, but no run started from a Jahn–Teller distortion that alternates from ion to ion. So r²SCAN could have missed a gap that needs such a distortion, or an order of the orbitals or charges."]}, "run_times": {"this_property": ["The learned potential PET-OMat, relaxations of a supercell with a vacancy (79 atoms, 1 defect position): 2.8 min on 16 vCPUs (AMD EPYC).", "r²SCAN relaxation in a fixed cell, 2 runs (3×3×3 k-mesh, spin-polarised): 65 s (79 atoms, 5 steps) and 77 s (80 atoms, 6 steps) on 16 vCPUs (AMD EPYC).", "r²SCAN single point, 4 runs (spin-polarised): from 16 s (20 atoms, 864 k-points) to 3.4 min (80 atoms, 6×6×6 k-mesh) on 16 vCPUs (AMD EPYC), summing to 7.5 min.", "r²SCAN single point (20 atoms, 108 k-points, spin-polarised): 18 s on 4 vCPUs (AMD EPYC).", "Together these used 3.4 vCPU-hours.", "Its runs, timed or not, include those on the perfect crystal, but not any shared ones behind its element's energy."]}}